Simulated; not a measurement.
{"formula": "AgMnCl3", "space_group": "R-3", "property": "magnetic ordering temperature, exchange couplings and magnons", "method": {"name": "r²SCAN+U (U = 1.7 eV on Mn) fit to collinear orders' energies, with a classical Monte Carlo", "program": "The DFT code and UppASD 6.0.2", "known_error": "On oxides and fluorides with a U it was mostly too low, and came within a quarter of the measured ordering temperature for 7 of 9 in our first test but only 1 of 11 in a second, where it gave 0.1 to 2 times the measured one, and it was far too high for a ferromagnetic iodide."}, "notes": ["The couplings are from the energies of collinear orders, with the relaxed crystal held. 13 runs were made, in cells of up to 20 atoms. The k-meshes have 24 to 50 points.", "The magnons are from linear spin-wave theory without anisotropy.", "The Curie–Weiss temperature is much rougher than an ordering temperature, and can have the wrong sign where couplings compete.", "A coupling's neighbours are the number of such pairs that an atom of its first site has, on average.", "With the same couplings, quantum spins S would have mean-field and Curie–Weiss temperatures (S + 1)/S times as large as these classical ones.", "With a U the couplings and magnons may still be too strong. Classical spins order too low, which can hide that in the temperature.", "The remaining notes are on the crystal's structure and ground state.", "In our tests on five chlorides and bromides, the gap in r²SCAN with a U was up to 1.5 eV too narrow.", "r²SCAN+U can choose the wrong magnetic order, or give one to a crystal that really has none."], "values": {"neel_temperature_K": 10, "mean_field_temperature_K": 17, "curie_weiss_temperature_K": 7.8, "model_keeps_the_order": true, "magnon_bandwidth_meV": 3.7, "fastest_magnon_speed_km_per_s": 0.45, "slowest_magnon_speed_km_per_s": 0.26, "mean_spins_with_what_they_induce_μB": {"Mn": 5.0}, "chief_couplings": [{"pair": "Mn–Mn", "distance_Å": 3.81, "neighbours": 3, "spins": "parallel", "J_meV": 1.42}, {"pair": "Mn–Mn", "distance_Å": 5.85, "neighbours": 1, "spins": "opposed", "J_meV": -0.22}, {"pair": "Mn–Mn", "distance_Å": 6.59, "neighbours": 6, "spins": "parallel", "J_meV": -0.12}, {"pair": "Mn–Mn", "distance_Å": 7.16, "neighbours": 6, "spins": "opposed", "J_meV": -0.09}, {"pair": "Mn–Mn", "distance_Å": 7.34, "neighbours": 3, "spins": "opposed", "J_meV": -0.15}, {"pair": "Mn–Mn", "distance_Å": 7.62, "neighbours": 3, "spins": "parallel", "J_meV": -0.09}]}, "structure": {"cell": {"a": 6.594, "c": 18.2}, "sites": [["Ag", "6c", 0, 0, 0.1384], ["Mn", "6c", 0, 0, 0.3392], ["Cl", "18f", 0.0094, 0.3709, 0.9204]], "relaxed_in": "r²SCAN+U (U = 1.7 eV on Mn)", "starting_structure": "a calculated one, made by putting other elements into a structure from the Materials Project or the Crystallography Open Database and relaxing it with the learned potential PET-OMat"}, "ground_state": {"method": "r²SCAN+U", "program": "dft", "energy_above_hull_meV_per_atom": 7, "magnetic_order": "antiferromagnetic"}, "notes_on_the_results": {"notes": ["They are fitted to E = −Σ J e·e over pairs of unit vectors, so a positive J favours parallel spins. There are 6 couplings, out to 7.6 Å, which take in those of longer bonds. The fit misses the energies by 0.01 meV per spin, where those energies span 4.7 meV per spin.", "All of one atom's couplings add up to: Mn +4.50 meV. In such a sum each counts as positive where it favours this order. In the model, parallel spins lie 1.2 meV per spin above this order, with the structure held.", "In the model this order is stable against every small turn, so no spiral, canting or other order lies lower."]}, "run_times": {"this_property": ["r²SCAN+U single point, 6 runs (spin-polarised): from 9 s (10 atoms, 50 k-points) to 29 s (20 atoms, 25 k-points) on 4 vCPUs (Intel Xeon), summing to 1.7 min.", "r²SCAN+U single point, 7 runs (20 atoms, 24 k-points, spin-polarised): 11 to 23 s each on 16 vCPUs (Intel Xeon), summing to 2.1 min.", "UppASD, classical Heisenberg Monte Carlo temperature scan with the model's ground state and spin waves (4 spins and 44 couplings per cell, supercells of some thousands of spins): 18 s on 16 vCPUs (Intel Xeon).", "Together these used 45 vCPU-minutes."]}}